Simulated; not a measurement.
{"formula": "CaNiGe", "space_group": "C2/m", "property": "Bader charges", "method": {"name": "r²SCAN, with Bader's analysis of the density", "program": "our DFT code", "known_error": "In our tests on over 100 crystals, our DFT code's and VASP's mean charges of an element differed by 0.01 e in the median, and by about 0.3 e at most, in perchlorates, where our DFT code's match a calculation with all the electrons."}, "notes": ["A Bader charge is not an oxidation state: in a salt it's usually smaller, and in an alloy it also counts how the atoms share the space.", "Our own script averages the atoms' charges, and gives any maximum of the density on a bond between two like atoms of a non-metal or metalloid to those atoms.", "Electrons between the atoms, as in an electride, count as an atom's unless the density has a maximum there."], "structure": {"cell": {"a": 11.152, "b": 4.106, "c": 5.364, "beta": 103.74}, "sites": [["Ca", "4i", 0.1097, 0, 0.3089], ["Ni", "4i", 0.2025, 0, 0.8717], ["Ge", "4i", 0.3868, 0, 0.1987]], "relaxed_in": "r²SCAN", "starting_structure": "a calculated one from the Alexandria database"}, "values": {"mean_charges_e": {"Ca": 1.39, "Ni": -0.61, "Ge": -0.78}, "mean_basin_volumes_Å3": {"Ca": 14.6, "Ni": 18.1, "Ge": 27.0}}, "ground_state": {"method": "r²SCAN", "program": "our DFT code", "energy_above_hull_meV_per_atom": 21, "magnetic_order": "none"}, "notes_on_the_results": {"notes": ["The remaining notes are on the crystal's structure and ground state.", "The crystal lies 21 meV per atom above another structure of this formula, one from Alexandria in space group P2_1/c."]}, "run_times": {"this_property": ["Our DFT code, r²SCAN single point with Bader charges (6 atoms, 768 k-points): 67 s on 4 vCPUs (Intel Xeon)."]}}